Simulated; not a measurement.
{"formula": "TmAcWO6", "space_group": "P312", "property": "point defect", "of": {"defect": "W on Tm's site"}, "method": {"name": "r²SCAN supercell at one k-point, searched from several starting structures in PBEsol, relaxed in VASP, given its energies by single points in our DFT code, corrected for its size, and set against HSE06's band edges", "program": "VASP 6.6.1 for the supercells' structures, with our DFT code for their energies, our DFT code for the band edges and the permittivity, our DFT code for the search for higher spins, and pydefect 0.10.1 for the correction", "known_error": "This sort of defect wasn't checked systematically, but donors' levels deeper than 0.1 eV were 0.4 eV from measured ones on average, and anion vacancies' 0.6 eV; formation energies were 0.5 eV off for Schottky and Frenkel pairs, nearly all in halides, and a like calculation of neutral oxygen vacancies was 0.8 eV off. All those tests but the oxygen vacancies' had VASP's energies for the supercells, and not our DFT code's. For those energies the cells weren't relaxed again in our DFT code, which would usually change the energies only slightly. A capture's relaxation and emission peak are more sensitive to that."}, "notes": ["Charges from +3 to −3 were calculated, in a supercell of 54 atoms whose images lie 9.5 Å apart. There, at one mean-value k-point, away from Γ, VASP relaxed 30 defect structures with PBEsol, and then, with r²SCAN, the best at each charge that the defect held. A relaxation stops, often at its first step in the second functional, once it is predicted to gain under 4 meV more in the first or 8 meV in the second, and that gain is counted. One that runs out of steps may have up to 50 meV left. The size correction (after Kumagai and Oba) uses a static permittivity of 22 to 23 by axis.", "The remaining notes are on the crystal's structure and ground state.", "Tm is calculated as trivalent, with its 4f electrons held in the core, so their moment and levels are left out. Its PAW file is pslibrary's, regenerated with an added f projector that was set by agreement with VASP.", "Tm's empty 4f level may really lie below the conduction band, and narrow the gap.", "The gap in r²SCAN is usually too narrow, unless a real 4f level lies inside it.", "The ground state's values with spin–orbit coupling are our DFT code's without it, plus the changes that VASP finds in r²SCAN, since our DFT code can't add it with our PAW files that hold 4f electrons in the core."], "caution": "Some of these results are doubtful; see the notes after them.", "structure": {"cell": {"a": 5.498, "c": 5.224}, "sites": [["Tm", "1a", 0, 0, 0], ["Ac", "1d", "1/3", "2/3", 0.5], ["W", "1e", "2/3", "1/3", 0], ["O", "6l", 0.3692, 0.0546, 0.7906]], "relaxed_in": "r²SCAN", "starting_structure": "a calculated one from the Alexandria database"}, "values": {"host_band_gap_eV": 4.68, "stable_charges": [3, 2, 1, 0, -1, -2], "further_charges_may_be_stable": true, "transition_levels": [{"charges": "+3/+2", "above_valence_band_eV": null, "below_conduction_band_eV": null}, {"charges": "+2/+1", "above_valence_band_eV": 3.37, "below_conduction_band_eV": 1.3}, {"charges": "+1/0", "above_valence_band_eV": 3.82, "below_conduction_band_eV": 0.86}, {"charges": "0/-1", "above_valence_band_eV": 4.23, "below_conduction_band_eV": 0.45}, {"charges": "-1/-2", "above_valence_band_eV": 4.52, "below_conduction_band_eV": 0.16}], "formation_energy_with_fermi_level_at_valence_band_top_eV": {"+3": -8.82, "+2": -5.7, "+1": -2.32, "0": 1.5, "-1": 5.72, "-2": 10.24}, "formation_energy_with_fermi_level_in_mid_gap_eV": null, "growth_for_these_energies": {"favours_the_defect": "most", "chemical_potentials_from_elements_at_0_K_eV": {"W": 0.0, "Tm": -4.84}, "in_equilibrium_with": ["the phases into which the crystal would decompose, in its place", "elemental W", "solid Ac₂WO₆ (structure by analogy)", "solid Ac₂W₂O₉ (structure by analogy)", "solid Tm₆WO₁₂ from the Materials Project"]}, "opposite_growth": {"chemical_potentials_from_elements_at_0_K_eV": {"W": -7.17, "Tm": -8.42}, "in_equilibrium_with": ["the phases into which the crystal would decompose, in its place", "O₂ gas at 1000 K and 1 bar", "solid Ac₂WO₆ (structure by analogy)", "solid Ac₂W₂O₉ (structure by analogy)", "solid Tm₆WO₁₂ from the Materials Project"], "adds_to_formation_energy_eV": 3.58}, "unpaired_electrons_outside_4f_shells": {"+3": 0, "+2": 1, "+1": 0, "0": 1, "-1": null, "-2": 1}}, "ground_state": {"method": "r²SCAN", "program": "our DFT code", "energy_above_hull_meV_per_atom": 65, "magnetic_order_without_4f_moments": "none"}, "notes_on_the_results": {"notes": ["Aligned by the mean electrostatic potential, HSE06's valence-band top lies 0.70 eV below r²SCAN's, and its conduction-band bottom 0.42 eV above r²SCAN's, whose gap is 3.56 eV with the supercell's settings. These values leave out spin–orbit coupling, which narrows the ground state's gap by 0.13 eV. The 4f electrons of Tm are held in the core, so any band edge, level or trapping that they would bring is left out. Unless it is said below, a deep level stays put while those edges move, so its depth changes by that edge's shift.", "The formation energies and levels are from single points in our DFT code with r²SCAN, at the same k-point, on the structures that VASP relaxed: the perfect cell's and the defect's at charges of +3, +2, +1, 0, −1, −2 and −3. The elements' energies are our DFT code's too, as the chemical potentials are. The structures, the spins, the orbitals that decide which states count and the relaxation that follows a capture are VASP's. So are r²SCAN's own gap and band edges above, and the energy by which the perfect crystal traps a carrier, which therefore compares only roughly with the energies here. Our DFT code holds the 4f electrons of Tm in the core too, with an f projector that was set by agreement with VASP.", "At a charge of +3, it has 6 O at 1.93 Å, where Tm had 6 O at 2.19 Å. At a charge of +2, with one unpaired electron and 68% of the atoms' spin on one W, it has 6 O at 1.91 to 2.05 Å, where Tm had 6 O at 2.19 Å. At a charge of +1, it has 6 O at 1.90 to 2.16 Å, where Tm had 6 O at 2.19 Å, and lies 0.3 Å off the site. At a charge of 0, with one unpaired electron and 62% of the atoms' spin on two W, it has 6 O at 1.96 to 2.16 Å, where Tm had 6 O at 2.19 Å, and lies 0.3 Å off the site. At a charge of −1, it has 6 O at 1.97 to 2.18 Å, where Tm had 6 O at 2.19 Å, and lies 0.3 Å off the site.", "These energies put the crystal 65 meV per atom above its competing phases of other formulas, so it is taken as level with them, which narrows the chemical potentials' range or fixes them.", "Where a closed shell's last filled and first empty orbitals lay close in energy and were at least partly localised, our DFT code relaxed it in r²SCAN both without spin and as a triplet. For the charge of −1, where they lay 0.48 eV apart, the triplet was then relaxed in VASP too, and there it lies 0.04 eV higher than the closed shell. So the spin at −1 is unsure in r²SCAN. For the charge of −3, where they lay 0.09 eV apart, the triplet puts an electron into the conduction band, and so isn't counted as a state of the defect; its total energy is 0.20 eV lower than the closed shell's. With the true, wider gap the defect might hold such a triplet, so the spin at −3 is unsure in r²SCAN. No state with opposed spins and no net moment was sought.", "For the charge of −3 the higher spin is passed over only for how its spread carriers are counted. With the true, wider gap the defect might hold them otherwise than in r²SCAN, and that spin might then be the lower. So the energy at a charge of −3 turns on that, and isn't settled.", "Where W has a partly filled d or f shell, its levels are less sure, since r²SCAN misplaces such a shell. That near the conduction-band bottom, and at so high a charge, (−1/−2) may not lie in the gap at all, given the error of the correction for the cell's size.", "These numbers aren't settled, and are only for information. With the Fermi level at the valence-band top, the formation energy came out at 15.29 eV at a charge of −3.", "O₂ is taken as no richer than at 1000 K and 1 bar, and all else is at 0 K. With the Fermi level less than 2.94 eV above the valence-band top its energy is below zero, so it would form until it had pushed the Fermi level back. No growth is in equilibrium with so unstable a crystal. Its own atoms' chemical potentials are on average 0.07 eV higher than those that are used, and one element's may be many times that, which would shift the formation energies, but not the levels.", "The level (−1/−2) lies inside r²SCAN's own conduction band, and would leave the gap if it moved with that edge to HSE06's. By this method, the last electron at a charge of −1 and −2 is bound hardly more deeply, if at all, than one that traps itself in the perfect crystal, which gains 0.66 eV with its self-interaction avoided. So it may belong or pass to the host, and those charges may not be stable. Its structure at a charge of −2 isn't described here, and may differ by bonds that are broken or made. Each charge's spin was chosen at a k-point that splits degenerate levels, and in PBEsol unless another came close there or a triplet was run as above, so a higher one may be the true one. Only the nearest neighbours are listed, so longer bonds may be left out. In such a compound of W, HSE06's gap may be too wide as well as too narrow, and the levels' depths err with it. The edges' error also passes into the formation energies of charged states, and of those with a shallow or localised carrier.", "At one or more charges, the potentials at the distant atoms, on which the correction for the supercell's size is aligned, disagree among themselves. So that correction is unusually uncertain there, and the values that it's likeliest to spoil aren't given."]}, "run_times": {"this_property": ["Our DFT code, r²SCAN single point (9 atoms, 81 k-points): 8 s on 4 vCPUs (Intel Xeon).", "Our DFT code, r²SCAN single point, 8 runs (54 atoms, 1 k-point): from 12 s to 73 s (charged cell) on 16 vCPUs (Intel Xeon), summing to 5.9 min.", "Our DFT code, HSE06 single point with band energies (9 atoms, 4×4×4 k-mesh, bands at 1 k-point): 1.9 min on 16 vCPUs (Intel Xeon).", "Our DFT code, r²SCAN single point with band energies (9 atoms, 150 k-points, bands at 4 k-points): 15 s on 4 vCPUs (Intel Xeon).", "Our DFT code, r²SCAN DFPT Γ-point phonons, permittivity and Born charges with their ground state (9 atoms, 81 k-points, 160-point k-mesh for the field's response in a reduced basis, 432-point k-mesh for the sum of the electric susceptibility): 3.6 min on 16 vCPUs (Intel Xeon).", "pydefect, finite-size charge corrections, 40 runs: 2 to 4 s each on 4 vCPUs, summing to 1.8 min.", "Our DFT code, r²SCAN relaxation of a supercell's atoms, to compare its spins, 4 runs (54 atoms, 1 k-point): from 45 s (3 steps) to 13 min (spin-polarised, 8 steps) on 4 vCPUs (Intel Xeon), summing to 19 min.", "Its runs, timed or not, include those on the perfect crystal, and any on an element, but not those behind its hull of competing phases."]}}